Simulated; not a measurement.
{"formula": "CaHg4F12", "space_group": "I4/mmm", "property": "orbital make-up of the electronic states", "method": {"name": "r²SCAN, with Löwdin's projections of the states", "program": "our DFT code", "known_error": "In our tests on 61 crystals, our DFT code and VASP agreed within 0.05 eV on a centre and 1 point on a share nine times in ten, but another choice of orbitals often changes a share by 10 to 60% of itself, and typically moves a centre by 0.1 eV, or by 0.3 for an early metal's d and 0.7 for a metal's p."}, "notes": ["Our DFT code projects the states on free atoms' orbitals, made orthogonal by Löwdin's method, and our own script averages over energy, so counts and shares are approximate.", "A shell's centre is the mean energy of the middle 80% of its filled states, over all its element's atoms, and its marks are the means around their 10% and 90% points. Its count includes its share of the bonds, so a formally empty shell has one too.", "What a shell has below the lowest energy that is counted, as in the 2s bands of N, O and F, is left out, so its count can be short.", "Energies are from the Fermi level, and states are counted down to −12 eV, or −17 for Hg 5d. A shell may have gaps between its marks, so its centre is a mean and needn't be a level. Weight in a distant band can pull a mark far out, and the centre too.", "Densities of states are of both spins, and are converged to about 5%, except beside narrow peaks and in dips. Those at the Fermi level are averaged over about 0.1 eV, so beside a steep edge they take in its tail.", "The rest of the states lies in shells that aren't named, such as most elements' outer s, or in no orbital, as between the atoms. Most metals' empty p shells aren't projected on, so their neighbours' counts and shares take in part of that weight.", "The empty d shell of Ca is projected on for the shares, and not for the counts.", "The d shell of Ca is wide enough to take in part of the neighbours' states, so its weight at the Fermi level can be too high.", "These states are calculated without spin–orbit coupling, which would split Hg 5d."], "caution": "The crystal's structure or ground state is in some doubt; see the notes after the results.", "structure": {"cell": {"a": 8.616, "c": 8.239}, "sites": [["Ca", "2a", 0, 0, 0], ["Hg", "8f", 0.25, 0.25, 0.25], ["F", "8h", 0.2964, 0.2964, 0], ["F", "16n", 0, 0.2222, 0.1734]], "relaxed_in": "r²SCAN", "starting_structure": "a calculated one from the Alexandria database"}, "values": {"filled_shells": {"Hg 5d": {"electrons_per_atom": 9.7, "centre_eV": -4.56, "lower_mark_eV": -6.1, "upper_mark_eV": -1.5}, "F 2p": {"electrons_per_atom": 5.7, "centre_eV": -2.66, "lower_mark_eV": -5.4, "upper_mark_eV": -1.2}}, "states_at_the_fermi_level_per_eV_per_atom": 0.31, "mean_states_per_eV_per_atom_in_ranges_from_the_fermi_level": {"−1.5 to 0 eV": 0.5, "−0.3 to 0 eV": 0.37, "0 to 0.3 eV": 0.24, "0 to 1.5 eV": 0.078}, "shares_at_the_fermi_level_percent": {"F 2p": 63, "Hg 5d": 35, "the rest": 1}, "states_at_the_fermi_level_per_eV_per_atom_of_its_element": {"Ca 3d": 0.004, "Hg 5d": 0.46, "F 2p": 0.28}}, "ground_state": {"method": "r²SCAN", "program": "our DFT code", "energy_above_hull_meV_per_atom": 63, "magnetic_order": "none"}, "notes_on_the_results": {"notes": ["Within 1.5 eV of the Fermi level the density of states, per eV and atom and averaged over about 0.1 eV, is highest (1.17) at the lower end of that range. Within 1.5 eV of the Fermi level it is lowest (0.000) at the upper end of that range.", "The remaining notes are on the crystal's structure and ground state.", "The ground state's Fermi level lies about 0.6 eV below a gap of about 1.8 eV, with 2 holes between them for every 17 atoms.", "By the formula's charges, there are holes on its Hg or its anions, which r²SCAN may spread too far. So the real crystal may have moments or a gap, as most other salts with such holes do in our calculations."]}, "run_times": {"this_property": ["Our DFT code, r²SCAN single point with density of states, 2 runs (17 atoms, 6×6×6 k-mesh, 11×11×11 k-mesh for the density of states): 34 to 37 s each on 16 vCPUs (Intel Xeon).", "Of these, the runs added for the analysis of the shells (methods run: r²SCAN) used 9.9 vCPU-minutes.", "Of these, the runs added for the analysis of the Fermi level (methods run: r²SCAN) used 9.1 vCPU-minutes.", "A calculation may also rest on runs that weren't added for it."]}}